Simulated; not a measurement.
{"formula": "AgIn5Se8", "space_group": "P-42m", "property": "point defect", "of": {"defect": "Sn on In's site", "site": ["In", "4m", 0, 0.5, 0.2453]}, "method": {"name": "DD-RSH-CAM supercell at one k-point, with the atoms held where r²SCAN+rVV10 left them after a search in PBEsol, and corrected for its size", "program": "VASP 6.6.1, with our DFT code for the band gap and the permittivities, and pydefect 0.10.1 for the correction", "known_error": "Seventeen donors' levels were 0.19 eV from measured ones on average, but the six deeper than 0.1 eV were 0.4 off and the worst 1.7."}, "notes": ["Charges from +1 to −1 were calculated, in a supercell of 56 atoms whose images lie 11.6 Å apart. There, at one mean-value k-point, away from Γ, VASP relaxed twelve defect structures with PBEsol, and then, with r²SCAN+rVV10, the best at each charge that the defect held. A relaxation stops, often at its first step in the second functional, once it is predicted to gain under 4 meV more in the first or 8 meV in the second, and that gain is counted. One that runs out of steps may have up to 50 meV left. The size correction (after Kumagai and Oba) uses a static permittivity of 10.4 to 11.5 by axis. Of two sites it is on the one that is lowest at a charge of +1, by 0.32 eV in PBEsol. Its other charges were started only there, and on another site its levels may differ.", "Only the nearest neighbours are listed, so longer bonds may be left out.", "The remaining notes are on the crystal's structure and ground state.", "A real form can lie above another if it is made at high pressure or temperature. DFT can also misrank two forms, as r²SCAN puts rutile above anatase, and hcp Co above bcc.", "r²SCAN+rVV10 puts Cu's and Ag's filled d levels too high, so such a compound's gap is typically 0.6 to 1.1 eV too narrow, and can close."], "caution": "Some of these results are doubtful; see the notes after them.", "values": {"host_band_gap_eV": 1.51, "stable_charges": [1, 0], "further_charges_may_be_stable": true, "transition_levels": [{"charges": "+1/0", "above_valence_band_eV": null, "below_conduction_band_eV": null}]}, "structure": {"cell": {"a": 5.799, "c": 11.761}, "sites": [["Ag", "1a", 0, 0, 0], ["In", "1b", 0.5, 0.5, 0.5], ["In", "4m", 0, 0.5, 0.2453], ["Se", "4n", 0.225, 0.225, 0.3883], ["Se", "4n", 0.2754, 0.2754, 0.8836]], "relaxed_in": "r²SCAN+rVV10", "starting_structure": "a measured one from the Crystallography Open Database"}, "ground_state": {"method": "r²SCAN+rVV10", "program": "our DFT code", "energy_above_hull_meV_per_atom": 6, "magnetic_order": "none"}, "notes_on_the_results": {"notes": ["VASP then ran DD-RSH-CAM on three of the defect's structures and on the perfect cell, with the atoms held. Those are the states that were stable in r²SCAN or might become so, and the hybrid hasn't tested any other charge. The valence-band top is the perfect cell's highest level, moved by r²SCAN's step from its k-point to the true top, and the gap of 1.5 eV is DD-RSH-CAM's by our DFT code. DD-RSH-CAM's share of exact exchange falls from 100% at short range to 14% at long range, which is the inverse of the crystal's electronic permittivity, and is half way between at 0.4 Å.", "As the Fermi level rises through the gap, the defect's charge goes from +1 to 0. (+1/0) isn't settled: at a charge of 0, not every starting structure settled in the search for a distortion that traps its electron. It isn't known whether the defect can turn negative.", "Counting from the valence-band top, the study from r²SCAN+rVV10's energies, in HSE06's gap of 1.2 eV, has (+1/0) at 1.14 eV. That puts (+1/0) 0.04 eV below HSE06's conduction-band bottom.", "At a charge of +1, it has 4 Se at 2.52 to 2.61 Å, where In had 4 Se at 2.56 to 2.66 Å.", "These further numbers aren't settled. By DD-RSH-CAM's own states, at +1, 0 and −1, (+1/0) lies 0.02 eV inside the conduction band.", "The remaining notes are on the crystal's structure and ground state.", "The crystal lies 6 meV per atom above another structure of this formula, one built by analogy with a form of AgIn₅S₈, in space group F-43m."]}, "run_times": {"this_property": ["Our DFT code, r²SCAN DFPT permittivity and Born charges with their ground state (14 atoms, 100 k-points, 405-point k-mesh for the density and further k-points of its own for the field's response): 3.0 min on 16 vCPUs (AMD EPYC).", "Our DFT code, RPA@r²SCAN dielectric matrix at one q-point with its ground state (14 atoms, 2 k-points, 1,650 empty bands, 150 eV screening cutoff): 58 s on 16 vCPUs (AMD EPYC).", "Our DFT code, DD-RSH-CAM single point (14 atoms, 75 k-points): 2.8 min on 16 vCPUs (AMD EPYC).", "Our DFT code, DD-RSH-CAM's screened stand-in single point with band energies (14 atoms, 75 k-points, bands at 2 k-points): 4.2 min on 16 vCPUs (AMD EPYC).", "Our DFT code, r²SCAN single point, 2 runs (14 atoms): 17 s (32 k-points) and 29 s (100 k-points) on 4 vCPUs (AMD EPYC).", "Our DFT code, r²SCAN single point with band energies (14 atoms, 64 k-points, bands at 59 k-points): 21 s on 16 vCPUs (AMD EPYC).", "Our DFT code, r²SCAN single point with band energies (14 atoms, 64 k-points, bands at 14 k-points): 31 s on 4 vCPUs (AMD EPYC).", "Our DFT code, HSE06 single point with band energies (14 atoms, 75 k-points, bands at 2 k-points): 4.1 min on 16 vCPUs (AMD EPYC).", "Our DFT code, r²SCAN single point with band energies (14 atoms, 75 k-points, bands at 4 k-points): 15 s on 4 vCPUs (AMD EPYC).", "Our DFT code, r²SCAN DFPT Γ-point phonons, permittivity and Born charges with their ground state (14 atoms, 100 k-points, 405-point k-mesh for the density and further k-points of its own for the field's response): 4.1 min on 16 vCPUs (AMD EPYC).", "pydefect, finite-size charge corrections, 13 runs: 2 to 3 s each on 4 vCPUs (AMD EPYC), summing to 29 s.", "Its runs, timed or not, include those on the perfect crystal, and the semilocal search for the defect's structures."]}}